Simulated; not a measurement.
{"formula": "Ru2NbSn", "space_group": "I4/mmm", "property": "Mössbauer parameters", "of": {"nucleus": "99Ru"}, "method": {"name": "r²SCAN", "program": "dft", "known_error": "In our tests its isomer shifts missed 11 measured ones by 0.06 mm/s on average, of a range of 1.9."}, "notes": ["The parameters are for atoms at rest. Velocities are for the γ ray of 89.4 keV. The coupling is eQVzz, for the excited level's tabulated quadrupole moment Q of +231 mb (Stone, IAEA, INDC(NDS)-0833, 2021).", "The isomer shift is against Ru metal, from the density at the nucleus by a straight line that is fitted to the measured shifts of 11 sites. Four of those are complex ions, which we calculated in salts of our own choice. We haven't compared this nucleus's calculated couplings with measured ones.", "Spin–orbit coupling is left out, which can move the gradients at and beside Sn. In our tests it moved some heavy elements' by next to nothing, and Bi's in Bi₂Se₃ by over half."], "structure": {"cell": {"a": 4.299, "c": 6.94}, "sites": [["Ru", "4d", 0, 0.5, 0.25], ["Nb", "2a", 0, 0, 0], ["Sn", "2b", 0, 0, 0.5]], "relaxed_in": "r²SCAN", "starting_structure": "a calculated one from the Open Quantum Materials Database"}, "values": {"sites": {"Ru": {"isomer_shift_mm_per_s": -0.44, "quadrupole_coupling_mm_per_s": 0.12, "Vzz_1e21_V_per_m2": 1.51, "asymmetry": 0, "Vzz_axis": "along c"}}}, "ground_state": {"method": "r²SCAN", "program": "dft", "energy_above_hull_meV_per_atom": 21, "magnetic_order": "none"}, "notes_on_the_results": {"notes": ["By Löwdin's projections, Ru's d orbitals hold 7.51 electrons, and dxy + dx²−y² − (dxz + dyz)/2 − dz² is −0.11, with z along the axis of Vzz. These counts move charge from anions to cations, so they compare only between sites with like neighbours, and to about 0.03 electron. A positive imbalance makes Vzz more positive, but uneven p orbitals, which aren't counted, often outweigh it."]}, "run_times": {"this_property": ["r²SCAN single point with electric field gradients (4 atoms, 16,000 k-points): 16 s on 16 vCPUs (AMD EPYC).", "r²SCAN single point with electric field gradients (4 atoms, 19×19×19 k-mesh): 28 s on 4 vCPUs (AMD EPYC).", "r²SCAN single point (4 atoms, 3,456 k-points): 22 s on 4 vCPUs (AMD EPYC).", "Together these used 7.6 vCPU-minutes."]}}